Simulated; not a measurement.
{"formula": "Sr2Ge3O8", "space_group": "P2_1/c", "property": "effective masses", "method": {"name": "r²SCAN without spin–orbit coupling or phonons, as the bare bands' conductivity masses, averaged over each edge's carriers at 300 K", "program": "The DFT code and BoltzTraP2 26.3.1", "known_error": "We have no test on bands as narrow as its holes', whose masses depend strongly on the functional, and whose real carriers often hop as small polarons, while in our tests the electrons' masses of 12 semiconductors were 8% off HSE06's."}, "notes": ["A carrier's mass is the harmonic mean over directions.", "The distance to the next band is the least at one k-point, among the states within 0.1 eV of the edge.", "A density-of-states mass gives the effective density of states at 300 K, and can lie under the conductivity mass where a band isn't parabolic.", "Values are capped at 50 mₑ. A heavier mass is only rough, and the interpolation's noise can make it far too light.", "Coordinates of k are in the reciprocal axes of the conventional cell.", "The remaining notes are on the crystal's structure and ground state.", "The gap in r²SCAN is typically 20 to 30% too narrow, by our tests."], "caution": "Some of these results are doubtful; see the notes after them.", "values": {"electron_mass_mₑ": 0.47, "electron_masses_by_direction_mₑ": {"along b": 0.45, "at 15° from c": 0.46, "at 15° from the normal to the bc plane": 0.5}, "electron_density_of_states_mass_mₑ": 0.46, "effective_density_of_conduction_states_at_300_K_per_cm3": 7.8e+18, "conduction_bottom_at": "Γ", "distance_to_the_next_conduction_band_eV": 0.69, "hole_mass_mₑ": 26, "hole_masses_by_direction_mₑ": {"at 23° from [101]": 11, "along b": "over 50", "at 16° from [10−1]": "over 50"}, "hole_density_of_states_mass_mₑ": 16, "effective_density_of_valence_states_at_300_K_per_cm3": 1.6e+21, "valence_top_at": "zone-boundary point k = (0.5, 0, 0)", "distance_to_the_next_valence_band_eV": 0.0}, "structure": {"cell": {"a": 12.298, "b": 4.594, "c": 14.061, "beta": 93.91}, "sites": [["Sr", "4e", 0.0892, 0.2174, 0.1002], ["Sr", "4e", 0.3567, 0.7255, 0.0277], ["Ge", "4e", 0.1358, 0.175, 0.3846], ["Ge", "4e", 0.2173, 0.6766, 0.2664], ["Ge", "4e", 0.4764, 0.6693, 0.319], ["O", "4e", 0.0077, 0.2494, 0.4206], ["O", "4e", 0.1179, 0.6917, 0.8412], ["O", "4e", 0.1765, 0.1932, 0.7715], ["O", "4e", 0.2234, 0.7287, 0.6503], ["O", "4e", 0.2323, 0.2168, 0.4781], ["O", "4e", 0.3381, 0.7263, 0.3408], ["O", "4e", 0.455, 0.249, 0.075], ["O", "4e", 0.4966, 0.2078, 0.7965]], "relaxed_in": "r²SCAN", "starting_structure": "a calculated one from the Open Quantum Materials Database"}, "ground_state": {"method": "r²SCAN", "program": "dft", "energy_above_hull_meV_per_atom": 33, "magnetic_order": "none"}, "notes_on_the_results": {"notes": ["The valence band comes within 0.02 eV of its top at Γ too.", "Holes, whose edge lies at the zone-boundary point k = (0.5, 0, 0): 10.9 mₑ at 23° from [101], 59 along b and 120 at 16° from [10−1], with a harmonic mean of 25.7. Their band comes within 0.02 eV of that edge at Γ, where the gap counts as direct. Their density-of-states mass, with all bands and valleys, is 15.7 mₑ. At the edge's own wavevector, the next band lies 0.06 eV lower. Among the states within 0.1 eV of the edge, that vertical distance falls to zero.", "A check of the slopes at some points suggests that the interpolation makes the holes about 8% too heavy."]}, "run_times": {"this_property": ["r²SCAN single point with band energies, 7 runs (52 atoms, 12 k-points): from 10 s (bands at 1 k-point) to 3.2 min (bands at 320 k-points) on 16 vCPUs (AMD EPYC), summing to 9.4 min.", "BoltzTraP2, band interpolation and Boltzmann transport (52 atoms, 12 bands, 276 irreducible k-points): 7 s on 4 vCPUs (Intel Xeon).", "Together these used 2.5 vCPU-hours."]}}